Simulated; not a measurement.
{"property": "hyperfine couplings of a paramagnetic defect, as ESR and ENDOR would see them", "host": "cubic BN", "formula": "BN", "defect": "O on a site of N", "symbol": "O_N", "charge": 0, "spin_S": "1/2", "method": "Every coupling is calculated by DFT, and not measured, in the plane-wave PAW program VASP 6.6.1 (a patched build), with the tensors as in Szász, Hornos, Marsman and Gali (Phys. Rev. B 88, 075202). Each is under its method's name: the screened hybrid HSE06; DD-PBE0, an unscreened hybrid with a share of 1/ε∞ = 0.224 of exact exchange (with ε∞ from r²SCAN in our DFT code); the meta-GGA r²SCAN; or the GGA PBEsol. With less exact exchange a trapped carrier tends to spread further. The cell has 216 sites, on r²SCAN's lattice from our DFT code, with the Γ point alone, a cutoff of 400 eV and the PAW files B, N and O. The starting structure and the spin came from an earlier search over sites, shapes and spins, in r²SCAN and HSE06 in our DFT code. HSE06 relaxed it at that spin, aiming at forces under 0.05 eV/Å. Each method was then made self-consistent at that one structure and spin, from HSE06's orbitals. The contact term includes VASP's perturbative term for the core's polarisation at B, N and O, which VASP finds with a GGA's potential in every method. The calculation is scalar-relativistic, with no spin–orbit coupling, and so has no g shift and no orbital term. It has no vibrations either. Nuclear spins, moments and abundances are from EasySpin's table, after Stone (IAEA INDC(NDS)-0658 and 0650).", "lab_check": "For nuclei other than transition-metal guests' own, the method passed its check against 73 measured couplings of 45 centres: HSE06's median error in a coupling's size was 7%, with 65 within 30%. DD-PBE0's was 7%, r²SCAN's 10% and PBEsol's 19%. HSE06's median error in 16 measured quadrupole couplings' sizes was 8%, and 58 of 71 centres had the point group of their source's model. Signs weren't checked, and many of the measured values were read from abstracts or from others' tables. Another 8 measured centres have no finished calculation.", "known_error": "In tests in HSE06 on a few centres, the largest coupling of the atom with the most spin changed by up to 7% in a cell twice as large (5 centres, in SiC, AlN, Si₃N₄ and HfO₂), by up to 3% with a higher cutoff and finer grids (9 centres), and by under 1% when relaxed further (10). In the first two of those tests, weaker couplings changed by up to 11% and 6%. All of those were at the Γ point. For five more centres in smaller cells of InGaZnO₄, In₂O₃ and ZnO, three of them at a mean-value point, the higher cutoff and finer grids changed none by over 4%. In narrower gaps the spin reaches further, and the errors are larger: for Se⁺ in Si, in PBEsol, 512 sites on a mesh changed the nearest Si's coupling by about 20%, and a weaker one by over a factor of two. Each PAW file was tested on a few small radicals or free ions, against all-electron X2C in PySCF in the same functional, with the coupling's operator by our own code. Each isotope below has VASP's error in a for the worst test with s-like spin, and for the worst with pure p or d spin, whose a comes from polarisation alone, where there was such a test. Those errors are percentages of the all-electron HSE06 value, and a positive one lies on the side away from zero. With p or d spin, much of r²SCAN's and PBEsol's difference from HSE06 in a is this error in the core's treatment, so b and the atoms' spins compare the functionals more fairly. The field gradients weren't tested in that way. Quadrupole couplings of B, Zn, Ga, Ge and In may be somewhat off. Searching 61 defects again, with three times the random moves, found a lower state at 7 of their 183 stable charges (4%).", "definitions": "Couplings are for H = S·A·I, with the state's whole spin S, and include the sign of the isotope's magnetic moment. The isotropic part a is the contact term. The axial part b is half of the dipolar principal value of largest size, so an axial tensor has a + 2b along its axis and a − b across it. At g = 2, 28.0 MHz splits a line by 1 mT. Vzz is the electric field gradient's principal value of largest size, and η is |Vxx − Vyy|/|Vzz|. In the methods other than HSE06, b and Vzz are from the principal values whose axes lie nearest to HSE06's. An atom's spin is the net spin, in electrons, of all the space that is nearer to it than to any other atom, so a vacancy's is shared among its neighbours. The parts by angular momentum are those within its PAW sphere, which misses much of a diffuse orbital and can take in some of a neighbour's. Places are in Å from the defect's middle. They and the axes are in the Cartesian frame of the primitive cell below. A small v is a vacancy.", "notes": ["In the search this charge was never the lowest, at any Fermi level in the gap, so it would be seen only out of equilibrium, as after light or irradiation.", "In VASP its structure or its spin's place differs clearly from the start's, so it may not be the lowest state of this charge.", "Its relaxation ended with a force of 0.27 eV/Å.", "In HSE06 33% of the net spin lies on the half of the cell's atoms that are furthest from the defect and from its main spins, so the cell is too small for this state, and its couplings would be quite different in a real crystal."], "structure_in_HSE06": {"in_words": "One O lies on a 4-fold site of N, with 4 B at 1.65 Å.", "atoms_as_element_x_y_z_spin": ["O 0.00 0.00 0.00 0.02", "B 0.95 0.95 -0.95 0.04", "B 0.95 -0.95 0.95 0.04", "B -0.95 0.95 0.96 0.04", "B -0.96 -0.95 -0.95 0.04"]}, "spin_on_all_atoms_by_element": {"HSE06": {"B": 0.75, "N": 0.23, "O": 0.02}, "DD-PBE0": {"B": 0.75, "N": 0.23, "O": 0.02}, "r²SCAN": {"B": 0.77, "N": 0.21, "O": 0.02}, "PBEsol": {"B": 0.73, "N": 0.26, "O": 0.02}}, "isotopes": {"¹⁷O": {"I": "5/2", "γ/2π_MHz/T": -5.774, "Q_barn": -0.0256, "natural_abundance_percent": 0.038, "tests_on_radicals": {"with s-like spin": {"all_electron_a_in_HSE06_MHz": -275, "VASP's_error_percent": {"HSE06": 3, "r²SCAN": 15, "PBEsol": 6}}, "with pure p spin": {"all_electron_a_in_HSE06_MHz": -58.8, "VASP's_error_percent": {"HSE06": 5, "r²SCAN": 69, "PBEsol": 19}}, "VASP's_error_in_b_in_HSE06_percent": 2}}, "¹⁴N": {"I": "1", "γ/2π_MHz/T": 3.078, "Q_barn": 0.02044, "natural_abundance_percent": 99.632, "tests_on_radicals": {"with s-like spin": {"all_electron_a_in_HSE06_MHz": 127, "VASP's_error_percent": {"HSE06": 2, "r²SCAN": 13, "PBEsol": 5}}, "with pure p spin": {"all_electron_a_in_HSE06_MHz": 26.2, "VASP's_error_percent": {"HSE06": 6, "r²SCAN": 67, "PBEsol": 22}}, "VASP's_error_in_b_in_HSE06_percent": 3}}, "¹¹B": {"I": "3/2", "γ/2π_MHz/T": 13.663, "Q_barn": 0.04059, "natural_abundance_percent": 80.1, "tests_on_radicals": {"with s-like spin": {"all_electron_a_in_HSE06_MHz": 375, "VASP's_error_percent": {"HSE06": 1, "r²SCAN": 2, "PBEsol": 4}}, "with pure p spin": {"all_electron_a_in_HSE06_MHz": -22.0, "VASP's_error_percent": {"HSE06": 99, "r²SCAN": -81, "PBEsol": 5}}, "VASP's_error_in_b_in_HSE06_percent": 2}}}, "about_the_shells": "No symmetry was imposed on the runs. The approximate point group has those of the crystal's operations that keep the nearby atoms within 0.07 Å (0.2 Å in a flexible network, if its bonds match), and the main spins and their couplings within 15%, in HSE06 or on a mesh if one was run. Spins and tensors are averaged over it, since the supercell and its k-point often have less symmetry than the defect. Where they split like nuclei by more than that, the group found is too low. A shell is the nuclei of one element that lie about as far from the defect's middle and whose principal values match within about 5% of the largest, by symmetry or by chance. Its values are their mean, and its place, neighbours and axis are those of one of them. Only the defect's own atoms, those with the most spin and the most strongly coupled are given, and none that lies nearly as close to the defect's image in the next cell. The values are for one frozen structure, whose spin can be gathered on fewer atoms than ESR finds. A real centre that hops or tunnels between like distortions shows their average, and one on another of the host's sites may differ.", "approximate_point_group": "Td", "shells": [{"nucleus": "¹⁷O", "count": 1, "role": "the defect's own", "place_Å": "0.00 0.00 0.00", "from_the_nearest_atom_with_the_most_spin_Å": 1.65, "neighbours": "4 B at 1.65 Å", "spin_on_each_atom": {"HSE06": 0.019, "DD-PBE0": 0.019, "r²SCAN": 0.016, "PBEsol": 0.02}, "spin_in_its_sphere_in_HSE06": {"s": 0.018, "p": -0.004}, "isotropic_a_MHz": {"HSE06": -189, "DD-PBE0": -192, "r²SCAN": -176, "PBEsol": -180}, "core's_part_of_a_in_HSE06_MHz": -5.01, "axial_b_MHz": {"HSE06": 0.0, "DD-PBE0": 0.0, "r²SCAN": 0.0, "PBEsol": 0.0}, "principal_values_in_HSE06_MHz": [-189, -189, -189], "quadrupole_coupling_eQVzz/h_MHz": {"HSE06": 0.0, "DD-PBE0": 0.0, "r²SCAN": 0.0, "PBEsol": 0.0}}, {"nucleus": "¹⁴N", "count": 6, "place_Å": "0.00 -3.61 0.00", "from_the_nearest_atom_with_the_most_spin_Å": 2.98, "neighbours": "4 B at 1.56 to 1.57 Å", "spin_on_each_atom": {"HSE06": 0.004, "DD-PBE0": 0.004, "r²SCAN": 0.004, "PBEsol": 0.004}, "spin_in_its_sphere_in_HSE06": {"s": 0.004}, "isotropic_a_MHz": {"HSE06": 14.6, "DD-PBE0": 14.6, "r²SCAN": 14.0, "PBEsol": 14.3}, "core's_part_of_a_in_HSE06_MHz": 0.38, "axial_b_MHz": {"HSE06": -0.02, "DD-PBE0": -0.02, "r²SCAN": -0.02, "PBEsol": -0.02}, "principal_values_in_HSE06_MHz": [14.6, 14.6, 14.6], "quadrupole_coupling_eQVzz/h_MHz": {"HSE06": -0.03, "DD-PBE0": -0.03, "r²SCAN": -0.03, "PBEsol": -0.03}}, {"nucleus": "¹⁴N", "count": 12, "place_Å": "3.61 -3.61 0.00", "from_the_nearest_atom_with_the_most_spin_Å": 3.88, "neighbours": "4 B at 1.56 to 1.57 Å", "spin_on_each_atom": {"HSE06": 0.004, "DD-PBE0": 0.004, "r²SCAN": 0.004, "PBEsol": 0.004}, "spin_in_its_sphere_in_HSE06": {"s": 0.004}, "isotropic_a_MHz": {"HSE06": 12.2, "DD-PBE0": 12.2, "r²SCAN": 12.1, "PBEsol": 12.3}, "core's_part_of_a_in_HSE06_MHz": 0.31, "axial_b_MHz": {"HSE06": 0.01, "DD-PBE0": 0.01, "r²SCAN": 0.01, "PBEsol": 0.0}, "principal_values_in_HSE06_MHz": [12.2, 12.2, 12.2], "quadrupole_coupling_eQVzz/h_MHz": {"HSE06": 0.05, "DD-PBE0": 0.05, "r²SCAN": 0.05, "PBEsol": 0.04}}, {"nucleus": "¹¹B", "count": 4, "role": "the one with the most spin in HSE06", "place_Å": "0.95 -0.95 0.95", "neighbours": "3 N at 1.53 Å and 1 O at 1.65 Å", "spin_on_each_atom": {"HSE06": 0.036, "DD-PBE0": 0.036, "r²SCAN": 0.036, "PBEsol": 0.033}, "spin_in_its_sphere_in_HSE06": {"s": 0.002, "p": 0.02}, "isotropic_a_MHz": {"HSE06": 3.59, "DD-PBE0": 3.66, "r²SCAN": 7.99, "PBEsol": 2.73}, "core's_part_of_a_in_HSE06_MHz": -4.25, "axial_b_MHz": {"HSE06": 2.75, "DD-PBE0": 2.8, "r²SCAN": 2.91, "PBEsol": 2.65}, "principal_values_in_HSE06_MHz": [9.09, 0.85, 0.85], "axis_of_b_in_HSE06": "0.58 -0.58 0.58", "quadrupole_coupling_eQVzz/h_MHz": {"HSE06": 2.15, "DD-PBE0": 2.14, "r²SCAN": 2.16, "PBEsol": 2.05}, "η_in_HSE06": 0.0}, {"nucleus": "¹⁴N", "count": 8, "place_Å": "3.61 3.61 -3.61", "from_the_nearest_atom_with_the_most_spin_Å": 4.6, "neighbours": "4 B at 1.56 to 1.57 Å", "spin_on_each_atom": {"HSE06": 0.003, "DD-PBE0": 0.003, "r²SCAN": 0.003, "PBEsol": 0.003}, "spin_in_its_sphere_in_HSE06": {"s": 0.003}, "isotropic_a_MHz": {"HSE06": 8.75, "DD-PBE0": 8.67, "r²SCAN": 8.9, "PBEsol": 9.09}, "core's_part_of_a_in_HSE06_MHz": 0.23, "axial_b_MHz": {"HSE06": 0.01, "DD-PBE0": 0.01, "r²SCAN": 0.01, "PBEsol": 0.0}, "principal_values_in_HSE06_MHz": [8.76, 8.74, 8.74], "quadrupole_coupling_eQVzz/h_MHz": {"HSE06": 0.02, "DD-PBE0": 0.02, "r²SCAN": 0.02, "PBEsol": 0.02}}, {"nucleus": "¹⁴N", "count": 24, "place_Å": "-3.61 -1.81 -1.81", "from_the_nearest_atom_with_the_most_spin_Å": 2.92, "neighbours": "4 B at 1.56 Å", "spin_on_each_atom": {"HSE06": 0.002, "DD-PBE0": 0.002, "r²SCAN": 0.002, "PBEsol": 0.002}, "spin_in_its_sphere_in_HSE06": {"p": -0.001}, "isotropic_a_MHz": {"HSE06": 1.61, "DD-PBE0": 1.63, "r²SCAN": 1.45, "PBEsol": 1.64}, "core's_part_of_a_in_HSE06_MHz": 0.14, "axial_b_MHz": {"HSE06": -0.04, "DD-PBE0": -0.04, "r²SCAN": -0.02, "PBEsol": -0.02}, "principal_values_in_HSE06_MHz": [1.66, 1.65, 1.54], "quadrupole_coupling_eQVzz/h_MHz": {"HSE06": 0.05, "DD-PBE0": 0.05, "r²SCAN": 0.05, "PBEsol": 0.04}}, {"nucleus": "¹¹B", "count": 12, "place_Å": "0.91 2.71 0.91", "from_the_nearest_atom_with_the_most_spin_Å": 2.56, "neighbours": "4 N at 1.56 to 1.57 Å", "spin_on_each_atom": {"HSE06": 0.01, "DD-PBE0": 0.01, "r²SCAN": 0.01, "PBEsol": 0.01}, "spin_in_its_sphere_in_HSE06": {"p": 0.003}, "isotropic_a_MHz": {"HSE06": 0.36, "DD-PBE0": 0.35, "r²SCAN": 1.59, "PBEsol": 0.23}, "core's_part_of_a_in_HSE06_MHz": -0.67, "axial_b_MHz": {"HSE06": 0.58, "DD-PBE0": 0.59, "r²SCAN": 0.66, "PBEsol": 0.55}, "principal_values_in_HSE06_MHz": [1.52, -0.34, -0.11], "axis_of_b_in_HSE06": "-0.53 0.66 -0.53", "quadrupole_coupling_eQVzz/h_MHz": {"HSE06": 0.17, "DD-PBE0": 0.17, "r²SCAN": 0.17, "PBEsol": 0.16}}, {"nucleus": "¹¹B", "count": 12, "place_Å": "2.71 -2.71 0.91", "from_the_nearest_atom_with_the_most_spin_Å": 2.49, "neighbours": "4 N at 1.56 to 1.58 Å", "spin_on_each_atom": {"HSE06": 0.008, "DD-PBE0": 0.008, "r²SCAN": 0.008, "PBEsol": 0.007}, "spin_in_its_sphere_in_HSE06": {"p": 0.002}, "isotropic_a_MHz": {"HSE06": 0.4, "DD-PBE0": 0.41, "r²SCAN": 1.23, "PBEsol": 0.39}, "core's_part_of_a_in_HSE06_MHz": -0.35, "axial_b_MHz": {"HSE06": 0.34, "DD-PBE0": 0.34, "r²SCAN": 0.38, "PBEsol": 0.33}, "principal_values_in_HSE06_MHz": [1.08, 0.14, -0.01], "axis_of_b_in_HSE06": "-0.48 0.48 0.74", "quadrupole_coupling_eQVzz/h_MHz": {"HSE06": 0.28, "DD-PBE0": 0.28, "r²SCAN": 0.28, "PBEsol": 0.27}, "η_in_HSE06": 0.2}], "agreement_between_methods": {"about": "Each is against HSE06. The overlap is 1 − Σ|s − s′|/Σ(|s| + |s′|) over all atoms, and is 1 where their spins are the same. The counts and the mean are over the shells above that have a principal value of 5 MHz or more in HSE06, and the mean is of the changes' sizes, in the principal value whose axis lies nearest to that of HSE06's largest. DD-PBE0 has nearly HSE06's share of exact exchange in this host, so their agreement is little test.", "DD-PBE0": {"overlap_of_the_atoms'_spins": 1.0, "shells_with_the_same_sign_of_a": "5 of 5", "same_strongest_shell": true, "mean_change_in_the_largest_principal_value_percent": 1}, "r²SCAN": {"overlap_of_the_atoms'_spins": 0.98, "shells_with_the_same_sign_of_a": "5 of 5", "same_strongest_shell": true, "mean_change_in_the_largest_principal_value_percent": 13}, "PBEsol": {"overlap_of_the_atoms'_spins": 0.97, "shells_with_the_same_sign_of_a": "5 of 5", "same_strongest_shell": true, "mean_change_in_the_largest_principal_value_percent": 4}}, "host_crystal": {"space_group": "F-43m", "primitive_cell_Å": ["1.8049 -1.8049 0.0000", "-1.8049 0.0000 -1.8049", "1.8049 1.8049 0.0000"], "supercell_matrix": [[-3, 0, 3], [-3, 0, -3], [-3, -6, -3]], "nearest_image_Å": 10.8}, "run_times": ["a rough start in PBEsol or PBEsol+U, an HSE06 relaxation, and the couplings in HSE06 and then in the three other methods, in VASP (216 atoms): 9,048 s on 16 vCPUs (AMD EPYC)."]}